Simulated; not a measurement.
{"film": "amorphous In–Ga–Zn oxide (In:Ga:Zn = 4:1:1)", "defect": "two H in an oxygen vacancy", "method": "Plane-wave PAW DFT in VASP 6.6.1, with the potentials In_d, Ga_d_GW, Zn, O and H, at 450 eV, in a periodic amorphous cell of about 72 metal atoms, made self-consistent at the one k-point (¼, ¼, ¼). Each run begins with a rough one in PBEsol, which in a charged cell gives a BRMIX warning, as it starts from neutral atoms. Every run is a single point at a structure that r²SCAN relaxed in our DFT code, in a cell that a learned potential had quenched. A defect's structure is a minimum from a search about one site. It needn't be the lowest there, nor its charge the stable one. The cell has one defect for about 100 O, and a uniform background cancels any charge. Its O are matched to the perfect film's by the least movement, which also names any vacant site, and a distance from the defect is from the nearest of that site and its H. r²SCAN and LAK are meta-GGAs, and HSE06 is a screened hybrid. A quadrupole coupling, as NMR sees it, is C_Q = eQV_zz/h, where V_zz is the largest principal value in size of the electric field gradient at the nucleus, with the atoms at rest and no spin. η is that tensor's asymmetry, from 0 to 1, and near 1 the sign of C_Q means little. Q is 2.85783 for ²H, −25.58 for ¹⁷O, 772 for ¹¹⁵In, 107 for ⁷¹Ga and 122 for ⁶⁷Zn, in mb (Pyykkö, Mol. Phys. 116, 1328, 2018), the last good to 8%. The cores are frozen, so their polarisation is left out. The atoms described are any H, any hydroxyl's O, the nearest metal to any H on metal and, where electrons are trapped, the nearby metal or pair of metals whose spheres gain most s electrons in r²SCAN. Beside an H, those must also match the metals that hold the electrons in our DFT code. If that leaves no O or no metal, the most changed one is added, which is that within 4 Å whose 1s level the defect moves most, up or down. In, Ga and Zn count as bonded to O within 2.65, 2.35 and 2.5 Å, and to H within 2.45, 2.2 and 2.25, and H to O within 1.3.", "film's_making": "The film is modelled by 7 cubic, periodic and stoichiometric cells of 174 atoms, with no surface and no hydrogen of their own. A learned potential cooled each from a melt, at 10 K/ps from 1,900 to 700 K, at no pressure. 1 more of this film's cells was dropped for beginning to crystallise. r²SCAN relaxed the cells to zero pressure, though a cube keeps a shear stress of about 1 GPa, and aged them: it put a vacancy (neutral, and +2) or a proton at each O, or a hydride beside each metal atom, relaxed, undid that and relaxed again, and kept any form that was over 0.04 eV lower with no O–O or metal–metal bond. A wider search can still find lower ones. A sputtered or ALD film isn't made so, and its structure may differ.", "known_errors": "Against PySCF's r²SCAN with all electrons in 11 small molecules, the gradients at In, Ga and Zn were on average 10 to 12% too small with the usual potentials, and 2 to 4% with semicore ones, which free the next s and p shells. With either they were about 4% too small at O, and 3% too large at H. In four cells of amorphous InGaZnO₄, semicore potentials raised In's by 10%, Ga's by 9% and Zn's by 4%. No value here is corrected for that. In five defects' cells with the usual potentials, a cutoff of 600 eV or four k-points moved an element's in r²SCAN by under 1% on average. No larger cell was tried, and no second code has repeated a film.", "lab_check": "Against seven measured couplings of Zn, Ga and O in crystalline oxides and hydroxides, r²SCAN's median miss was 20%, which misses our bar of 15%, LAK's 20% and HSE06's 18%. r²SCAN's were 20 to 26% too small at three Ga, 43% at the one Zn, and up to 17% too large at three O. With semicore potentials, which we tried afterwards, its median miss was 18%. We found none at In or H, or in a film.", "series": "Quadrupole couplings: pairs of H in oxygen vacancies in amorphous In–Ga–Zn oxide (In:Ga:Zn = 4:1:1)", "cell": {"name": "cell 2, site 171", "atoms_with_no_defect": "In48 Ga12 Zn12 O102", "side_Å": 13.23, "film's_density_g/cm³": 6.37}, "charge": "0", "hydrogen_is": "two H on metals", "metals_about_the_vacant_site_in_the_perfect_film": "In3Ga", "atoms_within_4_Å_of_the_defect_or_described_below,_by_their_numbers_in_this_cell,_xyz_in_Å": "the vacant site: 0.09 0.09 -0.13; H 173: 0.00 0.00 0.00; H 174: -0.86 -1.44 -3.04; Ga 52: -0.01 -1.81 -4.37; In 19: 1.06 -0.84 1.60; In 47: -1.61 -1.03 -1.04; In 11: -1.00 1.80 0.72; Ga 49: 1.95 1.42 -0.67; O 93: 0.11 -2.27 -0.76; O 158: 0.08 0.17 -4.54; O 104: -2.93 -2.33 -2.09; O 154: 1.28 -2.77 -3.38; O 82: 0.52 2.58 -0.47; O 91: 0.33 1.18 2.28; O 159: -2.15 0.70 -2.28; O 150: -2.61 0.44 0.35; O 151: -1.33 -3.06 -5.11; O 87: 2.08 0.21 -2.04; O 161: 2.61 0.68 0.89; Ga 59: -1.15 1.27 -3.69; In 17: 2.00 -1.81 -1.64; In 10: -2.55 -4.03 -3.49; O 117: -0.61 -1.50 2.67; O 129: 2.66 -1.92 0.37; Ga 58: -0.04 -4.06 -0.97; O 155: -2.33 -2.43 0.69; O 79: 0.97 -1.84 -6.06; O 160: -1.21 -4.92 -2.08; In 27: -4.62 -1.47 -3.11; O 99: -4.05 -2.86 -4.64; O 172: -2.33 3.14 -0.42; Ga 55: -2.86 -2.55 -6.21; In 14: 2.25 2.02 2.52; In 1: -3.42 -0.70 1.89", "nuclei": [{"nucleus": "²H of atom 173", "is": "an H on metal", "neighbours_(and_how_many_O_each_metal_has)": "In at 2.09 Å (5 O), In at 2.18 Å (5 O), In at 2.18 Å (5 O); nearest O at 2.39 and 2.59 Å", "C_Q_MHz": {"r²SCAN": -0.016, "LAK": -0.017, "HSE06": -0.017}, "η": {"r²SCAN": 0.77, "LAK": 0.76, "HSE06": 0.86}}, {"nucleus": "²H of atom 174", "is": "an H on metal", "neighbours_(and_how_many_O_each_metal_has)": "Ga at 1.62 Å (4 O), In at 2.17 Å (5 O); nearest O at 2.40 and 2.44 Å", "C_Q_MHz": {"r²SCAN": 0.077, "LAK": 0.081, "HSE06": 0.079}, "η": {"r²SCAN": 0.03, "LAK": 0.04, "HSE06": 0.03}}, {"nucleus": "¹⁷O of atom 158", "is": "the most changed O within 4 Å", "neighbours_(and_how_many_O_each_metal_has)": "Ga at 1.86 Å (4 O), Ga at 1.99 Å (4 O), In at 2.05 Å (4 O)", "from_the_defect_Å": 2.4, "in_the_perfect_film": "Ga at 1.88 Å (4 O), Ga at 1.88 Å (4 O), In at 2.13 Å (5 O)", "moved_from_there_Å": 0.29, "in_the_perfect_film_in_r²SCAN": {"C_Q_MHz": 5.87, "η": 0.23}, "C_Q_MHz": {"r²SCAN": 4.49, "LAK": 4.02, "HSE06": 4.74}, "η": {"r²SCAN": 0.27, "LAK": 0.29, "HSE06": 0.28}}, {"nucleus": "¹¹⁵In of atom 19", "is": "the nearest metal to an H on metal", "neighbours": "O at 2.10, 2.15, 2.25, 2.28 and 2.29 Å; H at 2.09 Å; nearest metal Zn at 3.14 Å", "from_the_defect_Å": 2.09, "in_the_perfect_film": "O at 2.11, 2.15, 2.18, 2.23, 2.28 and 2.31 Å; nearest metal Zn at 3.12 Å", "moved_from_there_Å": 0.08, "in_the_perfect_film_in_r²SCAN": {"C_Q_MHz": 222, "η": 0.24}, "C_Q_MHz": {"r²SCAN": 199, "LAK": 197, "HSE06": 211}, "η": {"r²SCAN": 0.62, "LAK": 0.62, "HSE06": 0.63}}, {"nucleus": "⁷¹Ga of atom 52", "is": "the nearest metal to an H on metal", "neighbours": "O at 1.89, 1.96, 1.96 and 1.99 Å; H at 1.62 Å; nearest metal In at 3.21 Å", "from_the_defect_Å": 1.62, "in_the_perfect_film": "O at 1.81, 1.84, 1.88 and 1.88 Å; nearest metal In at 3.14 Å", "moved_from_there_Å": 0.31, "in_the_perfect_film_in_r²SCAN": {"C_Q_MHz": 14.1, "η": 0.48}, "C_Q_MHz": {"r²SCAN": -20.1, "LAK": -20.2, "HSE06": -20.7}, "η": {"r²SCAN": 0.29, "LAK": 0.3, "HSE06": 0.29}}], "other_atoms_within_4_Å": {"columns": "the atom (and its neighbours), its distance from the defect in Å, C_Q in MHz in the perfect film in r²SCAN, the same here in r²SCAN, LAK and HSE06, and η here in r²SCAN", "rows": ["In 47 (5 O and 2 H, was 6 O) 2.17 138 129 129 136 0.57", "In 11 (5 O and 1 H, was 6 O) 2.18 118 131 132 138 0.89", "Ga 49 (4 O, was 5 O) 2.35 -12.1 13.0 13.2 13.4 0.72", "O 93 (In2Ga) 2.39 5.38 4.16 3.90 4.35 0.50", "O 104 (In4) 2.44 1.88 2.20 2.14 2.25 0.64", "O 154 (In2Ga) 2.55 5.83 5.46 5.15 5.68 0.46", "O 82 (In2GaZn) 2.55 3.14 4.35 4.03 4.58 0.35", "O 91 (In4) 2.59 -2.61 2.97 2.79 3.11 0.85", "O 159 (In2Ga) 2.61 4.64 4.83 4.48 5.09 0.43", "O 150 (In4) 2.67 -1.90 -2.06 -1.93 -2.17 0.54", "O 151 (In2Ga2, was InGa2) 2.67 4.18 2.43 2.26 2.57 0.87", "O 87 (In2Ga) 2.76 4.46 4.65 4.26 4.92 0.23", "O 161 (In2GaZn) 2.78 2.77 -2.94 -2.85 -2.98 0.44", "Ga 59 (4 O) 2.81 14.4 12.4 12.6 13.1 0.66", "In 17 (5 O) 3.08 82 -114 -113 -122 0.14", "In 10 (6 O) 3.13 139 125 124 133 0.36", "O 117 (In3) 3.13 5.63 5.56 5.16 5.88 0.54", "O 129 (In3Zn) 3.30 2.46 2.53 2.33 2.70 0.56", "Ga 58 (4 O) 3.44 18.6 17.7 17.8 18.3 0.92", "O 155 (In4) 3.44 3.14 2.61 2.48 2.69 0.54", "O 79 (InGa2, was In2Ga2) 3.56 4.06 4.45 4.27 4.59 0.55", "O 160 (In2Ga, was In3Ga) 3.63 1.72 2.90 2.63 3.11 0.59", "In 27 (6 O) 3.76 199 203 201 214 0.48", "O 99 (In2GaZn) 3.84 -1.91 -2.01 -1.89 -2.11 0.56", "O 172 (In3Zn) 3.90 1.80 1.58 1.48 1.63 0.69", "Ga 55 (5 O) 3.91 7.6 6.7 6.7 7.0 0.39", "In 14 (5 O) 3.92 -81 -75 -74 -82 0.36", "In 1 (6 O) 3.97 314 311 310 326 0.95"]}, "run_times": ["r²SCAN ground state, with core levels and field gradients, in VASP, 2 runs (174 to 175 atoms): 713 to 924 s each on 16 vCPUs (AMD EPYC, Intel Xeon).", "LAK ground state, with core levels and field gradients, in VASP (175 atoms): 850 s on 16 vCPUs (AMD EPYC).", "HSE06 ground state, with core levels and field gradients, in VASP (175 atoms): 3,811 s on 16 vCPUs (AMD EPYC)."]}